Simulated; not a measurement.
{"formula": "ZnGa2Se4", "space_group": "I-4", "property": "Bader charges", "method": {"name": "r²SCAN, with Bader's analysis of the density", "program": "our DFT code", "known_error": "In our tests on over 100 crystals, our DFT code's and VASP's mean charges of an element differed by 0.01 e in the median, and by about 0.3 e at most, in perchlorates, where our DFT code's match a calculation with all the electrons."}, "notes": ["A Bader charge is not an oxidation state: in a salt it's usually smaller, and in an alloy it also counts how the atoms share the space.", "Our own script averages the atoms' charges, and gives any maximum of the density on a bond between two like atoms of a non-metal or metalloid to those atoms.", "The remaining notes are on the crystal's structure and ground state.", "The gap in r²SCAN is typically 20 to 30% too narrow, by our tests."], "structure": {"cell": {"a": 5.565, "c": 10.942}, "sites": [["Zn", "2a", 0, 0, 0], ["Ga", "2b", 0, 0, 0.5], ["Ga", "2c", 0, 0.5, 0.25], ["Se", "8g", 0.2362, 0.2571, 0.6322]], "relaxed_in": "r²SCAN", "starting_structure": "a calculated one from the Materials Project"}, "values": {"mean_charges_e": {"Zn": 0.82, "Ga": 1.08, "Se": -0.74}, "mean_basin_volumes_Å3": {"Zn": 14.8, "Ga": 14.6, "Se": 31.4}}, "ground_state": {"method": "r²SCAN", "program": "our DFT code", "energy_above_hull_meV_per_atom": 0, "magnetic_order": "none"}, "run_times": {"this_property": ["Our DFT code, r²SCAN single point with Bader charges (7 atoms, 245 k-points): 9 s on 4 vCPUs (AMD EPYC)."]}}